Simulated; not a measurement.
{"series": "Mn adatoms on faces of Ta", "what_changes": "the face", "about": "These values are gathered from the members' own records, and the series may have further members that aren't given here. A pair of members is compared in the methods that have both. The methods disagree on it if two put it in opposite orders, each by more than any stated margin, and it's otherwise too close to tell if one is within that margin. Signs are counted likewise. A percentage is null where the mean size is within the margin. Agreement between methods doesn't show that they're right.", "quantities": [{"quantity": "barrier for hopping, in the easiest direction, in eV", "methods_and_checks": ["Plane-wave PAW in the DFT code. Sites and paths were searched on a learned potential that was corrected to each member's first method, and were converged in every semilocal one, while any hybrid's values are single points. A barrier for hopping is the highest saddle on the lowest route that was found from the adatom's lowest site to a copy of it, less that site's energy. On flat faces, mostly of metals, r²SCAN+rVV10's barriers have a median error of 26% against 87 measurements, which misses our mark of 20%."], "members": [{"member": "Ta(100)", "note": "Its own record lists a doubt.", "r²SCAN+rVV10": 1.099, "PBEsol": 1.238, "RPBE": 1.072}, {"member": "Ta(110)", "r²SCAN+rVV10": 0.291, "PBEsol": 0.399, "RPBE": 0.333}], "agreement": {"margin": 0.02, "all methods": {"on_each_member's_sign": {"agree": 2, "disagree": 0}, "on_each_pair's_order": {"agree": 1, "disagree": 0}}, "PBEsol against r²SCAN+rVV10": {"on_each_member's_sign": {"agree": 2, "disagree": 0}, "on_each_pair's_order": {"agree": 1, "disagree": 0}, "mean_difference": 0.124, "mean_absolute_difference_as_percent_of_the_mean_size": 17.8, "mean_absolute_difference_in_changes_between_members_as_percent_of_their_mean_size": 3.8}, "RPBE against r²SCAN+rVV10": {"on_each_member's_sign": {"agree": 2, "disagree": 0}, "on_each_pair's_order": {"agree": 1, "disagree": 0}, "mean_difference": 0.0075, "mean_absolute_difference_as_percent_of_the_mean_size": 5.0, "mean_absolute_difference_in_changes_between_members_as_percent_of_their_mean_size": 8.5}}}, {"quantity": "adsorption energy, in eV", "methods_and_checks": ["Plane-wave PAW in the DFT code. Sites and paths were searched on a learned potential that was corrected to each member's first method, and were converged in every semilocal one, while any hybrid's values are single points. An adsorption energy is from the clean slab and the free atom, and is negative where the atom binds. Against 26 measured adsorption energies of metal atoms, nearly all on metals, r²SCAN+rVV10's median error is 26% (0.53 eV; always guessing the measured median gives 15%), and it binds too strongly in 21. That misses our mark of 10%."], "members": [{"member": "Ta(100)", "note": "Its own record lists a doubt.", "r²SCAN+rVV10": -3.351, "PBEsol": -4.5, "RPBE": -3.169}, {"member": "Ta(110)", "r²SCAN+rVV10": -3.48, "PBEsol": -3.849, "RPBE": -3.034}], "agreement": {"margin": 0.02, "all methods": {"on_each_member's_sign": {"agree": 2, "disagree": 0}, "on_each_pair's_order": {"agree": 0, "disagree": 1}}, "PBEsol against r²SCAN+rVV10": {"on_each_member's_sign": {"agree": 2, "disagree": 0}, "on_each_pair's_order": {"agree": 0, "disagree": 1}, "mean_difference": -0.759, "mean_absolute_difference_as_percent_of_the_mean_size": 22.2, "mean_absolute_difference_in_changes_between_members_as_percent_of_their_mean_size": 604.7}, "RPBE against r²SCAN+rVV10": {"on_each_member's_sign": {"agree": 2, "disagree": 0}, "on_each_pair's_order": {"agree": 0, "disagree": 1}, "mean_difference": 0.314, "mean_absolute_difference_as_percent_of_the_mean_size": 9.2, "mean_absolute_difference_in_changes_between_members_as_percent_of_their_mean_size": 204.7}}}]}